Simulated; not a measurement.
{"formula": "CaIr2Sb2", "space_group": "P4/nmm", "property": "relaxed structure and formation energy", "method": {"name": "r²SCAN", "program": "our DFT code", "known_error": "On compounds other than oxides and halides in our tests, it missed measured formation enthalpies by 0.06 eV per atom and volumes by 1.6% on average. Its competing phases and elements may have used any of our builds. Put on one zero, their energies agreed within 0.13 meV per atom in nine of ten, but about one magnetic run in fifty ended in another state."}, "notes": ["A learned potential took the relaxation's first steps, and DFT finished it. No distortion of lower symmetry was looked for, except any that an order of spins or orbitals brings, so the crystal may be unstable against one.", "The values with spin–orbit coupling rest on a further run, with no atom moved. All the others leave it out. In our tests on six compounds, our DFT code and VASP differed by 0.01 eV per atom on average in the coupling's effect on the formation energy.", "The hull is built from a list of measured and predicted phases of these elements, in the same method. Most of those were relaxed by a learned potential and then loosely by DFT, which in a few left the potential's cell as it was.", "In our tests the cohesive energies of 22 transition metals missed by 0.4 eV per atom on average, and a compound carries its elements' errors in proportion.", "The states at the Fermi level are averaged over about 0.1 eV.", "A label such as Ir1 counts that element's sites, in the structure's order.", "The formation energy is relative to fcc Ca, fcc Ir and rhombohedral Sb.", "Our list of phases has no other structure of this formula, so none was compared."], "values": {"formation_energy_eV_per_atom": -0.538, "energy_above_hull_meV_per_atom": 78, "cohesive_energy_eV_per_atom": 4.82, "band_gap_eV": 0.0, "states_at_fermi_level_per_eV_per_atom": 0.4, "unenhanced_sommerfeld_coefficient_mJ_per_K2_per_mol_of_atoms": 0.95, "density_g_per_cm3": 10.43, "volume_Å3_per_atom": 21.27, "magnetic_order": "none", "formation_energy_with_spin_orbit_eV_per_atom": -0.518, "band_gap_with_spin_orbit_eV": 0.0, "states_at_fermi_level_with_spin_orbit_per_eV_per_atom": 0.42, "dimensions_of_bonding": 3, "is_polar": false, "nearest_neighbours_Å": {"Ir–Sb": 2.57, "Ca–Sb": 3.35}, "neighbours": {"Ca": "8 Sb (4 at 3.35 and 4 at 3.54 Å) and 8 Ir (4 at 3.42 and 4 at 3.46 Å) [1 more Sb at 4.12 Å]", "Ir1": "4 Sb at 2.66 Å, 4 Ir at 3.13 Å and 4 Ca at 3.46 Å", "Ir2": "5 Sb (1 at 2.57 and 4 at 2.61 Å) and 4 Ca at 3.42 Å", "Sb1": "4 Ir at 2.61 Å, 4 Sb at 3.13 Å and 4 Ca at 3.54 Å [distorted cuboctahedron]", "Sb2": "5 Ir (1 at 2.57 and 4 at 2.66 Å) and 4 Ca at 3.35 Å"}, "lowest_mixture_of_other_formulas": [{"formula": "Ca4Ir7Sb6", "space_group": "Im-3m", "share_of_atoms": 0.85, "formation_energy_eV_per_atom": -0.648, "structure_is_by_analogy": true}, {"formula": "IrSb2", "space_group": "P2_1/c", "share_of_atoms": 0.15, "formation_energy_eV_per_atom": -0.434, "structure_is_from": "the Materials Project"}], "energy_above_that_mixture_meV_per_atom": 78}, "structure": {"origin_choice": 2, "cell": {"a": 4.433, "c": 10.822}, "sites": [["Ca", "2c", 0.25, 0.25, 0.2452], ["Ir", "2a", 0.75, 0.25, 0], ["Ir", "2c", 0.25, 0.25, 0.6274], ["Sb", "2b", 0.75, 0.25, 0.5], ["Sb", "2c", 0.25, 0.25, 0.8648]], "relaxed_in": "r²SCAN", "before_relaxation": {"source": "a calculated one from the Alexandria database", "space_group": "P4/nmm", "origin_choice": 2, "cell": {"a": 4.468, "c": 10.91}, "sites": [["Ca", "2c", 0.25, 0.25, 0.2446], ["Ir", "2a", 0.75, 0.25, 0], ["Ir", "2c", 0.25, 0.25, 0.6286], ["Sb", "2b", 0.75, 0.25, 0.5], ["Sb", "2c", 0.25, 0.25, 0.8653]]}}, "notes_on_the_results": {"notes": ["No lower state came from starting with parallel or opposed spins."]}, "run_times": {"relaxation_and_ground_state": ["The learned potential PET-MAD, first guess at the structure, which DFT may not use (10 atoms): 13 s on 4 vCPUs (AMD EPYC).", "Our DFT code, r²SCAN single point, 8 runs: from 5 s (10 atoms, 144 k-points, light settings) to 18 s (20 atoms, 72 k-points, spin-polarised, light settings) on 4 vCPUs (AMD EPYC), summing to 86 s.", "Our DFT code, r²SCAN single point, 2 runs (20 atoms, 72 k-points, spin-polarised, light settings): 16 to 17 s each on 16 vCPUs (AMD EPYC).", "Our DFT code, r²SCAN relaxation, 2 runs (10 atoms): 8 s (196 k-points, 5 steps) and 10 s (384 k-points, 4 steps) on 16 vCPUs (AMD EPYC).", "Our DFT code, r²SCAN single point with band energies (10 atoms, 200 k-points, bands at 121 k-points): 11 s on 16 vCPUs (AMD EPYC).", "Our DFT code, r²SCAN single point with density of states (10 atoms, 147 k-points, 1,176-point k-mesh for the density of states): 12 s on 16 vCPUs (AMD EPYC).", "Our DFT code, r²SCAN+SOC single point with density of states (10 atoms, 147 k-points, 1,176-point k-mesh for the density of states): 29 s on 16 vCPUs (AMD EPYC).", "Together these used 34 vCPU-minutes."]}}